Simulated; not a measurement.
{"formula": "ThRhSi3", "space_group": "I4mm", "property": "surface energy and work function", "of": {"face": "(1 0 0)", "termination": "ThRhSi3, with ThRhSi3 at 2.13 Å beneath it as cut"}, "method": {"name": "r²SCAN on a slab", "program": "dft", "known_error": "In our r²SCAN tests, work functions were 0.2 eV too low on average and up to 0.7 (37 faces of 16 crystals), and five elements' mean surface energies within 21% of measurement; compounds' are untested."}, "notes": ["The surface stress is rough: in our test on one face of a metal, it went from 0.8 to 1.9 N/m with the mesh and the thickness.", "The cut breaks 19.4 Th–Si (3.12 to 3.33 Å), 9.7 Th–Rh (3.37 Å), 4.9 Rh–Si (2.37 Å) and 4.9 Si–Si (2.56 Å) bonds per nm², for the two new faces together.", "The slab is bare and stoichiometric. A learned potential (PET-OMat) chose its cut and starting positions, from which r²SCAN relaxed it. A reconstruction may have been missed, and no other thickness was tried.", "The values leave out spin–orbit coupling."], "values": {"surface_energy_J_per_m2": 1.36, "work_function_eV": 3.93, "tensile_surface_stress_averaged_over_directions_N_per_m": 2.4, "outer_atoms_move_out_from_slab_middle_A": {"Si": 0.03, "Th": -0.21, "Rh": -0.14}}, "structure": {"cell": {"a": 4.262, "c": 9.665}, "sites": [["Th", "2a", 0, 0, 0], ["Rh", "2a", 0, 0, 0.3439], ["Si", "2a", 0, 0, 0.5894], ["Si", "4b", 0, 0.5, 0.2357]], "relaxed_in": "r²SCAN", "starting_structure": "a calculated one from the Materials Project", "slab": {"atoms": 30, "thickness_A": 12.8, "surface_cell": {"a": 4.26, "b": 9.66, "gamma": 90.0}}}, "ground_state": {"method": "r²SCAN", "program": "dft", "energy_above_hull_meV_per_atom": 0, "magnetic_order": "none"}, "run_times": {"this_property": ["The learned potential PET-OMat, first guess at the structure, which DFT may not use (5 atoms): 6 s on 4 vCPUs (Intel Xeon).", "The learned potential PET-OMat, screening and relaxations of candidate slabs, 3 runs (at most 112 atoms): from 39 s (1 face) to 2.9 min (12 faces) on 16 vCPUs (AMD EPYC), summing to 4.5 min.", "r²SCAN relaxation in a fixed cell, 4 runs (cell with vacuum): from 18 s (15 atoms, 81 k-points, 5 steps) to 81 s (40 atoms, 36 k-points, 7 steps) on 16 vCPUs (AMD EPYC), summing to 3.0 min.", "r²SCAN single point, 5 runs: from 23 s (5 atoms, 2,418 k-points) to 77 s (40 atoms, 78 k-points, cell with vacuum) on 16 vCPUs (AMD EPYC), summing to 3.7 min.", "r²SCAN single point, 3 runs: from 45 s (15 atoms, 169 k-points, cell with vacuum) to 64 s (5 atoms, 2,873 k-points) on 4 vCPUs (AMD EPYC), summing to 2.8 min.", "Together these used 3.2 vCPU-hours.", "These runs were for 4 cuts of its faces together."]}}